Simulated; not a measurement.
{"series": "W adatoms on Rh(111), under strain", "what_changes": "the biaxial strain", "about": "These values are gathered from the members' own records, and the series may have further members that aren't given here. A pair of members is compared in the methods that have both. The methods disagree on it if two put it in opposite orders, each by more than any stated margin, and it's otherwise too close to tell if one is within that margin. Signs are counted likewise. A percentage is null where the mean size is within the margin. Agreement between methods doesn't show that they're right.", "quantities": [{"quantity": "barrier for hopping, in the easiest direction, in eV", "methods_and_checks": [{"for": ["3% of biaxial compression", "1.5% of biaxial compression", "1.5% of biaxial tension", "3% of biaxial tension"], "about": "Plane-wave PAW in the DFT code. Sites and paths were searched on a learned potential that was corrected to each member's first method, and were converged in every semilocal one, while any hybrid's values are single points. A barrier for hopping is the highest saddle on the lowest route that was found from the adatom's lowest site to a copy of it, less that site's energy. On flat faces, mostly of metals, r²SCAN+rVV10's barriers have a median error of 26% against 87 measurements, which misses our mark of 20%. No strained, capped, alloyed or partly covered metal was among them."}, {"for": ["no strain"], "about": "Plane-wave PAW in the DFT code. Sites and paths were searched on a learned potential that was corrected to each member's first method, and were converged in every semilocal one, while any hybrid's values are single points. A barrier for hopping is the highest saddle on the lowest route that was found from the adatom's lowest site to a copy of it, less that site's energy. On flat faces, mostly of metals, r²SCAN+rVV10's barriers have a median error of 26% against 87 measurements, which misses our mark of 20%."}], "members": [{"member": "3% of biaxial compression", "note": "Its own record lists a doubt.", "PBEsol": 0.369, "r²SCAN+rVV10": 0.348, "RPBE": 0.339}, {"member": "1.5% of biaxial compression", "note": "Its own record lists a doubt.", "PBEsol": 0.442, "r²SCAN+rVV10": 0.434, "RPBE": 0.416}, {"member": "no strain", "note": "Its own record lists a doubt.", "PBEsol": 0.466, "r²SCAN+rVV10": 0.463, "RPBE": 0.435}, {"member": "1.5% of biaxial tension", "note": "Its own record lists a doubt.", "PBEsol": 0.471, "r²SCAN+rVV10": 0.472, "RPBE": 0.436}, {"member": "3% of biaxial tension", "note": "Its own record lists a doubt.", "PBEsol": 0.474, "r²SCAN+rVV10": 0.478, "RPBE": 0.433}], "agreement": {"margin": 0.02, "all methods": {"on_each_member's_sign": {"agree": 5, "disagree": 0}, "on_each_pair's_order": {"agree": 4, "disagree": 0, "too_close_to_tell": 6}}, "r²SCAN+rVV10 against PBEsol": {"on_each_member's_sign": {"agree": 5, "disagree": 0}, "on_each_pair's_order": {"agree": 7, "disagree": 0, "too_close_to_tell": 3}, "mean_difference": -0.0054, "mean_absolute_difference_as_percent_of_the_mean_size": 1.7, "mean_absolute_difference_in_changes_between_members_as_percent_of_their_mean_size": 24.7}, "RPBE against PBEsol": {"on_each_member's_sign": {"agree": 5, "disagree": 0}, "on_each_pair's_order": {"agree": 4, "disagree": 0, "too_close_to_tell": 6}, "mean_difference": -0.0326, "mean_absolute_difference_as_percent_of_the_mean_size": 7.3, "mean_absolute_difference_in_changes_between_members_as_percent_of_their_mean_size": 14.6}}}, {"quantity": "adsorption energy, in eV", "methods_and_checks": ["Plane-wave PAW in the DFT code. Sites and paths were searched on a learned potential that was corrected to each member's first method, and were converged in every semilocal one, while any hybrid's values are single points. An adsorption energy is from the clean slab and the free atom, and is negative where the atom binds. Against 26 measured adsorption energies of metal atoms, nearly all on metals, r²SCAN+rVV10's median error is 26% (0.53 eV; always guessing the measured median gives 15%), and it binds too strongly in 21. That misses our mark of 10%."], "members": [{"member": "3% of biaxial compression", "note": "Its own record lists a doubt.", "PBEsol": -6.901, "r²SCAN+rVV10": -6.066, "RPBE": -5.643}, {"member": "1.5% of biaxial compression", "note": "Its own record lists a doubt.", "PBEsol": -7.08, "r²SCAN+rVV10": -6.211, "RPBE": -5.772}, {"member": "no strain", "note": "Its own record lists a doubt.", "PBEsol": -7.266, "r²SCAN+rVV10": -6.371, "RPBE": -5.911}, {"member": "1.5% of biaxial tension", "note": "Its own record lists a doubt.", "PBEsol": -7.455, "r²SCAN+rVV10": -6.541, "RPBE": -6.065}, {"member": "3% of biaxial tension", "note": "Its own record lists a doubt.", "PBEsol": -7.664, "r²SCAN+rVV10": -6.712, "RPBE": -6.241}], "agreement": {"margin": 0.02, "all methods": {"on_each_member's_sign": {"agree": 5, "disagree": 0}, "on_each_pair's_order": {"agree": 10, "disagree": 0}}, "r²SCAN+rVV10 against PBEsol": {"on_each_member's_sign": {"agree": 5, "disagree": 0}, "on_each_pair's_order": {"agree": 10, "disagree": 0}, "mean_difference": 0.893, "mean_absolute_difference_as_percent_of_the_mean_size": 12.3, "mean_absolute_difference_in_changes_between_members_as_percent_of_their_mean_size": 14.7}, "RPBE against PBEsol": {"on_each_member's_sign": {"agree": 5, "disagree": 0}, "on_each_pair's_order": {"agree": 10, "disagree": 0}, "mean_difference": 1.35, "mean_absolute_difference_as_percent_of_the_mean_size": 18.5, "mean_absolute_difference_in_changes_between_members_as_percent_of_their_mean_size": 21.7}}}]}